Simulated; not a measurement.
{"formula": "SrIn2O4", "space_group": "Pnma", "property": "self-trapping of a carrier as a small polaron", "of": {"carrier": "electron"}, "method": {"name": "r²SCAN supercell at one k-point, searched from several distortions in PBEsol, with the carrier's self-interaction avoided by taking its energy from an orbital of the distorted, neutral cell and its forces from a run with a twentieth of it", "program": "VASP 6.6.1, with our DFT code for the permittivities", "known_error": "In 34 cases in oxides and halides, of which only three were free holes, it agreed with measurement on whether a carrier traps itself."}, "notes": ["A starting distortion around a single atom was calculated for In, and for no other element.", "Only a few of the crystal's bonds and sites were distorted, so a trap elsewhere isn't ruled out.", "The remaining notes are on the crystal's structure and ground state.", "The gap in r²SCAN is typically 20 to 30% too narrow, by our tests."], "structure": {"cell": {"a": 9.85, "b": 3.276, "c": 11.531}, "sites": [["Sr", "4c", 0.2442, 0.25, 0.1526], ["In", "4c", 0.0695, 0.25, 0.3887], ["In", "4c", 0.0812, 0.25, 0.8939], ["O", "4c", 0.0805, 0.25, 0.5745], ["O", "4c", 0.2933, 0.25, 0.8334], ["O", "4c", 0.3792, 0.25, 0.5211], ["O", "4c", 0.4773, 0.25, 0.2828]], "relaxed_in": "r²SCAN", "starting_structure": "a measured one from the Crystallography Open Database"}, "values": {"trapping_energy_eV": 0.0}, "ground_state": {"method": "r²SCAN", "program": "our DFT code", "energy_above_hull_meV_per_atom": 0, "magnetic_order": "none"}, "notes_on_the_results": {"notes": ["The supercell has 84 atoms, and its images lie 9.8 Å apart. In that cell, at one mean-value k-point, away from Γ, VASP relaxed three starting distortions with PBEsol, in which none bound the electron, and then the likeliest of them with r²SCAN. In r²SCAN, at that k-point, the undistorted cell's lowest empty orbital is 49% on O and 46% on In, counting only what lies within spheres about the atoms, which would miss much of it if it is s-like.", "No self-trapped electron was found. From the likeliest starting structure it spread too far to count as localised in both functionals, even when the forces that it exerts on the atoms were artificially increased. So the trapping energy is given as 0. A large polaron, wider than the cell, isn't ruled out."]}, "run_times": {"this_property": ["Our DFT code, r²SCAN single point (28 atoms, 24 k-points): 14 s on 4 vCPUs (Intel Xeon 6975P-C).", "Our DFT code, r²SCAN DFPT Γ-point phonons, permittivity and Born charges with their ground state (28 atoms, 48 k-points, further k-points of its own for the field's response): 22 min on 4 vCPUs (Intel Xeon Platinum 8259CL).", "pydefect, finite-size charge corrections: 4 s on 4 vCPUs (AMD EPYC)."]}}